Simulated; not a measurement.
{"formula": "LaNi6Ge4", "space_group": "P-6m2", "property": "plasma frequency and Fermi velocity", "method": {"name": "r²SCAN", "program": "The DFT code and BoltzTraP2 26.3.1", "known_error": "In our tests on 28 metals, its plasma frequencies missed the measured ones by 13% in the median and were mostly too high, most of all in the magnets Fe and FeSn, at 1.7 and 2.6 times the measured."}, "notes": ["BoltzTraP2 interpolated the bands from 720 irreducible k-points. The sums over the Fermi surface are at 300 K, without spin–orbit coupling. The plasma frequency is Drude's, unscreened. All electrons are taken to have one mean free path λ, which isn't calculated. Correlations that make electrons heavier are left out."], "values": {"plasma_frequency_eV": 3.21, "rms_fermi_velocity_1e5_m_per_s": 3.1, "resistivity_times_mean_free_path_1e-16_ohm_m2": 16.3, "lowest_plasma_frequency_eV": 2.86, "highest_plasma_frequency_eV": 3.81, "resistivity_times_mean_free_path_along_best_axis_1e-16_ohm_m2": 11.0, "resistivity_times_mean_free_path_along_worst_axis_1e-16_ohm_m2": 21.6}, "structure": {"cell": {"a": 6.785, "c": 3.859}, "sites": [["La", "1a", 0, 0, 0], ["Ni", "3j", 0.5377, 0.4623, 0], ["Ni", "3k", 0.2081, 0.7919, 0.5], ["Ge", "1c", "1/3", "2/3", 0], ["Ge", "3k", 0.8031, 0.1969, 0.5]], "relaxed_in": "r²SCAN", "starting_structure": "a calculated one from the Alexandria database"}, "ground_state": {"method": "r²SCAN", "program": "dft", "energy_above_hull_meV_per_atom": 42, "magnetic_order": "none"}, "notes_on_the_results": {"notes": ["The plasma frequency is 2.86 eV in the ab plane and 3.81 along c, with a root mean square of 3.21. On their own k-mesh, these sums have 0.57 states per eV and atom at the Fermi level.", "The resistivity times λ is 21.6 × 10⁻¹⁶ Ω m² in the ab plane and 11.0 along c, with a harmonic mean of 16.3."]}, "run_times": {"this_property": ["r²SCAN single point with band energies (11 atoms, 360 k-points, bands at 56 k-points): 26 s on 4 vCPUs (AMD EPYC).", "r²SCAN single point with band energies, 6 runs (11 atoms, 360 k-points): from 13 s (bands at 126 k-points) to 31 s (bands at 720 k-points) on 16 vCPUs, summing to 2.5 min.", "BoltzTraP2, band interpolation and Boltzmann transport, 4 runs (11 atoms, 7 bands): from 5 s (56 irreducible k-points) to 7 s (720 irreducible k-points) on 4 vCPUs (AMD EPYC), summing to 23 s.", "Together these used 43 vCPU-minutes."]}}